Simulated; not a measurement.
{"formula": "K2CeAcTe4", "space_group": "P2/m", "property": "Bader charges", "method": {"name": "r²SCAN+rVV10, with Bader's analysis of the density", "program": "our DFT code", "known_error": "In our tests on over 100 crystals, our DFT code's and VASP's mean charges of an element differed by 0.01 e in the median, and by about 0.3 e at most, in perchlorates, where our DFT code's match a calculation with all the electrons."}, "notes": ["A Bader charge is not an oxidation state: in a salt it's usually smaller, and in an alloy it also counts how the atoms share the space.", "Our own script averages the atoms' charges, and gives any maximum of the density on a bond between two like atoms of a non-metal or metalloid to those atoms.", "The values leave out spin–orbit coupling.", "The remaining notes are on the crystal's structure and ground state.", "r²SCAN leaves the 4f electron of trivalent Ce at the Fermi level, which can make an insulator a metal. A partly filled 4f shell has several states in r²SCAN, and a calculation can end in one that is up to 0.1 eV per atom above the lowest.", "r²SCAN+rVV10 can choose the wrong magnetic order, or give one to a crystal that really has none."], "caution": "The crystal's structure or ground state is in some doubt; see the notes after the results.", "values": {"mean_charges_e": {"K": 0.8, "Ce": 1.73, "Ac": 1.91, "Te": -1.31}, "mean_basin_volumes_Å3": {"K": 22.8, "Ce": 23.4, "Ac": 27.4, "Te": 54.4}}, "structure": {"cell": {"a": 8.201, "b": 4.734, "c": 8.538, "beta": 108.67}, "sites": [["K", "1a", 0, 0, 0], ["K", "1e", 0.5, 0.5, 0], ["Ce", "1f", 0, 0.5, 0.5], ["Ac", "1g", 0.5, 0, 0.5], ["Te", "2m", 0.2317, 0, 0.7203], ["Te", "2n", 0.2494, 0.5, 0.2743]], "relaxed_in": "r²SCAN+rVV10", "starting_structure": "a calculated one from the Alexandria database"}, "ground_state": {"method": "r²SCAN+rVV10", "program": "our DFT code", "energy_above_hull_meV_per_atom": 4, "magnetic_order": "antiferromagnetic"}, "notes_on_the_results": {"notes": ["The remaining notes are on the crystal's structure and ground state.", "Beside the open 4f shell of trivalent Ce, the gap in r²SCAN+rVV10 usually opens at the 4f levels, and one of this size was typically a third of HSE06's in our tests."]}, "run_times": {"this_property": ["Our DFT code, r²SCAN+rVV10 single point with Bader charges (16 atoms, 60 k-points, spin-polarised): 1.7 min on 16 vCPUs (Intel Xeon)."]}}